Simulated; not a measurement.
{"formula": "Eu2Ge2Se5", "space_group": "P2_1/c", "property": "Mössbauer parameters", "of": {"nucleus": "151Eu"}, "method": {"name": "r²SCAN+rVV10", "program": "dft", "known_error": "In our tests its isomer shifts missed 26 measured ones by 1.3 mm/s on average, of a range of 14."}, "notes": ["The parameters are for atoms at rest. Velocities are for the γ ray of 21.54 keV. The coupling is eQVzz, for the ground level's tabulated quadrupole moment Q of +903 mb (Stone, IAEA, INDC(NDS)-0833, 2021). A site's number counts its element's sites in the structure's order.", "The isomer shift is against EuF₃, from the density at the nucleus by a straight line that is fitted to the measured shifts of 26 sites. It spreads the shifts of Eu(II) about half as widely again as they are measured. For Eu(III) it has held only in oxides and a fluoride. Beside Cl and Br, r²SCAN left that ion partly divalent, and its shift 4 mm/s too low. We haven't compared this nucleus's calculated couplings with measured ones.", "Spin–orbit coupling is left out, which can move the gradients at and beside Eu. In our tests it moved some heavy elements' by next to nothing, and Bi's in Bi₂Se₃ by over half.", "The gradients are those of the magnetic state, whose order, uneven filling of the orbitals or slight distortion can give a site a gradient or an asymmetry that the structure's symmetry forbids.", "Where the asymmetry is near 1, the signs and Vzz's axis say little.", "The remaining notes are on the crystal's structure and ground state.", "r²SCAN can make the volume of a compound of divalent Eu 5% too small.", "r²SCAN puts europium's filled 4f states too high, so the real gap may be much wider than r²SCAN's.", "r²SCAN+rVV10 can choose the wrong magnetic order, or give one to a crystal that really has none."], "caution": "The crystal's structure or ground state is in some doubt; see the notes after the results.", "structure": {"cell": {"a": 8.35, "b": 12.211, "c": 11.892, "beta": 130.62}, "sites": [["Eu", "4e", 0.0153, 0.1625, 0.4746], ["Eu", "4e", 0.4688, 0.6951, 0.5199], ["Ge", "4e", 0.1555, 0.0491, 0.1676], ["Ge", "4e", 0.4861, 0.0202, 0.6865], ["Se", "4e", 0.0589, 0.2058, 0.2249], ["Se", "4e", 0.1024, 0.0945, 0.944], ["Se", "4e", 0.2524, 0.5614, 0.9538], ["Se", "4e", 0.3137, 0.5072, 0.2824], ["Se", "4e", 0.4799, 0.7154, 0.789]], "relaxed_in": "r²SCAN+rVV10", "starting_structure": "a measured one from the Crystallography Open Database"}, "values": {"sites": {"Eu1": {"isomer_shift_mm_per_s": -12.7, "quadrupole_coupling_mm_per_s": 12.54, "Vzz_1e21_V_per_m2": 9.97, "asymmetry": 0.26, "Vzz_axis": "at 84° to its shortest bond (to Se)"}, "Eu2": {"isomer_shift_mm_per_s": -12.6, "quadrupole_coupling_mm_per_s": -12.12, "Vzz_1e21_V_per_m2": -9.65, "asymmetry": 0.97, "Vzz_axis": "at 22° to its shortest bond (to Se)"}}, "mean_isomer_shift_mm_per_s": -12.7}, "ground_state": {"method": "r²SCAN+rVV10", "program": "dft", "energy_above_hull_meV_per_atom": 0, "magnetic_order": "antiferromagnetic", "kind_of_order_is_decided_in_this_method": false}, "notes_on_the_results": {"notes": ["No hyperfine field is given, since in our tests at Eu and Gd its contact part was 3 to 8 times the whole measured field.", "The remaining notes are on the crystal's structure and ground state.", "Learned potentials relaxed some other structures of this formula and put them higher, and DFT didn't calculate them, so one may still be lower.", "The magnetic order is undecided, since the lowest states are too close to rank with confidence."]}, "run_times": {"this_property": ["r²SCAN+rVV10 single point with electric field gradients (36 atoms, 96 k-points, spin-polarised): 16 min on 16 vCPUs (Intel Xeon)."]}}